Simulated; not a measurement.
{"formula": "BaW2TeO9", "space_group": "P2_1", "property": "pair of antisites", "of": {"defect": "Ba and Te on each other's sites", "ends_as": "another defect, in which an exchanged atom lies far from the site that it was given", "charge": 0}, "method": {"name": "r²SCAN supercell, relaxed in a fixed cell", "program": "dft", "known_error": "It wasn't checked against measurement; in our tests larger cells changed it by up to 0.52 eV, and may change it by more where the two atoms aren't neighbours or leave their sites."}, "notes": ["Two nearby atoms of unlike elements, from among Ba, Te and W, were exchanged in a supercell of 104 atoms that repeats every 11.6 Å, and all atoms were relaxed in the fixed cell.", "Only the neutral defect was calculated, though in a crystal with a gap a charged one may cost less.", "An element's sites are numbered in the order in which the structure lists them.", "The values leave out spin–orbit coupling.", "The remaining notes are on the crystal's structure and ground state.", "A real form can lie above another if it is made at high pressure or temperature. DFT can also misrank two forms, as r²SCAN puts rutile above anatase, and hcp Co above bcc.", "In a wide-gap oxide of Ti, V, Nb, Ta, Mo or W, the gap in r²SCAN is typically 0 to 15% below the measured edge of absorption, by our tests."], "caution": "The crystal's structure or ground state is in some doubt; see the notes after the results.", "values": {"energy_to_exchange_two_nearby_atoms_eV": 1.76}, "structure": {"cell": {"a": 5.518, "b": 7.471, "c": 8.914, "beta": 90.38}, "sites": [["Ba", "2a", 0.2339, 0, 0.4372], ["W", "2a", 0.2797, 0.5201, 0.2638], ["W", "2a", 0.2777, 0.6985, 0.8243], ["Te", "2a", 0.1231, 0.2588, 0.9134], ["O", "2a", 0.0117, 0.144, 0.7037], ["O", "2a", 0.0399, 0.4813, 0.8289], ["O", "2a", 0.0494, 0.3413, 0.1254], ["O", "2a", 0.2074, 0.6779, 0.0564], ["O", "2a", 0.2123, 0.7195, 0.6314], ["O", "2a", 0.2692, 0.3719, 0.416], ["O", "2a", 0.4668, 0.9047, 0.8562], ["O", "2a", 0.4826, 0.0463, 0.1712], ["O", "2a", 0.478, 0.6844, 0.3334]], "relaxed_in": "r²SCAN", "starting_structure": "a measured one from the Crystallography Open Database"}, "ground_state": {"method": "r²SCAN", "program": "dft", "energy_above_hull_meV_per_atom": 8, "magnetic_order": "none"}, "notes_on_the_results": {"notes": ["The cheapest pair is Ba–Te (4.10 Å), whose exchange takes 1.76 eV.", "The exchanged Te ends 1.0 Å from the site that it was given, so the energy is that of what the swap turns into, and not of a plain pair of antisites. The distances that shorten by 0.4 Å or more, to under 3.6 Å, are 3 O–Te from 2.82 to 1.89 Å, 2 Ba–W from 4.07 to 3.52 Å, 1 Ba–O from 3.15 to 2.67 Å, 2 Ba–O from 3.21 to 2.80 Å, 1 Ba–O from 3.30 to 2.80 Å, 1 Ba–O from 3.42 to 2.91 Å and 5 more, which may include new bonds. In all, 1 Te and 1 Ba move by 0.8 to 1.0 Å.", "The crystal's gap in r²SCAN is 3.68 eV, and the swap leaves 2.0 empty states in it, about 3.3 eV above the valence band. Further empty levels lie down to about 0.2 eV under the conduction band, and its filled levels lie up to about 0.2 eV above the valence band.", "One O lies 7.2 Å away, about as far as the supercell reaches, yet its bond to one Te, which is 5.8 Å from the defect, goes from 2.14 to 1.95 Å. So the distortion may be that of the defect and its copies together, and a lone one's may differ. A learned potential (PET-OMat) finds the crystal itself ready to distort, which may be its own error, so DFT started from the undistorted crystal. Other minima weren't looked for, and one may be lower. Also relaxed: Te–W2 (3.49 Å), 0.29 eV higher; Ba–Te (4.71 Å), 0.83 eV higher; Te–W1 (3.25 Å), 1.75 eV higher; Te–W2 (3.26 Å), 1.99 eV higher; Ba–W2 (3.87 Å), 3.04 eV higher; Ba–W1 (3.91 Å), 3.05 eV higher; Ba–W2 (4.13 Å), 3.22 eV higher; Ba–W1 (4.19 Å), 3.54 eV higher; Ba–W2 (3.94 Å), 3.67 eV higher; Ba–W1 (3.77 Å), 4.93 eV higher.", "The remaining notes are on the crystal's structure and ground state.", "The crystal lies 8 meV per atom above another structure of this formula, in space group Pnma."]}, "run_times": {"this_property": ["The learned potential PET-OMat, relaxations of a supercell with an antisite pair (104 atoms, 11 defect positions): 3.4 min on 16 vCPUs (AMD EPYC).", "r²SCAN relaxation in a fixed cell, 12 runs (104 atoms, 9 k-points): from 95 s (7 steps) to 9.4 min (29 steps) on 16 vCPUs, summing to 62 min.", "r²SCAN single point, 23 runs (104 atoms): from 71 s to 3.7 min (both of those: 9 k-points, spin-polarised) on 16 vCPUs, summing to 53 min.", "r²SCAN single point, 2 runs (26 atoms): 42 s (36 k-points) and 54 s (48 k-points) on 4 vCPUs (Intel Xeon).", "Together these used 32 vCPU-hours.", "Its runs, timed or not, include those on the perfect crystal."]}}